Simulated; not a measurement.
{"step": "Ru(chd)(CO)* → Ru(CO)* + chd*", "abbreviations": {"chd": "1,3-cyclohexadiene, C6H8"}, "face": "CsCl-type RuSi(110)", "about": "Part of a network of reactions for the thermal atomic layer deposition of RuSi on itself. The slab was cut from the crystal at rev-vdW-DF2's lattice (a = 2.931 Å), and is 6.3 Å thick, with its lowest 50% of atoms held and Ru and Si outermost. In rev-vdW-DF2 it had the lowest surface energy of 8 endings of 5 low-index faces that aren't polar, each in its smallest cell, at chemical potentials midway between those of the film's equilibria with its two neighbouring solids. In rev-vdW-DF2's tests of this slab with Cl, CO and an adatom, a finer k-mesh than the energies' moved an energy of adsorption by up to 0.03 eV (1.5%), a wider cell (where the site was the same) by 0.02 eV (1.1%), and more held layers by 0.04 eV (2.2%), where the percentages are of those energies' mean size. The film is taken to be this form of the crystal, though it may grow in another, or be amorphous.", "method": "Plane-wave PAW DFT in our DFT code. rev-vdW-DF2 made the structures and vibrations, from starts that learned potentials proposed, and r²SCAN+rVV10, optB88-vdW and RPBE are single points on those structures. optB88-vdW is close kin to rev-vdW-DF2, so their agreement shows little, and RPBE has no dispersion, so it binds large fragments too weakly. A star marks what is adsorbed. Each fragment is alone in its cell on a clean face, where a film that grows is crowded and rough. Energies are electronic, with no zero-point energy unless they say so. The slab is Ru32Si32, with its lowest 32 atoms held, in a cell of 0.97 nm² by 25 Å, with a dipole correction. Its k-mesh is 2×2 shifted for structures and 3×3 for energies, which are extrapolated from a Gaussian smearing of 0.2 eV. Each energy had a search for lower electronic states. rev-vdW-DF2's also tested for a magnet, and the other methods have spin only where it found one. Wavenumbers are with the slab held still, so by the reduced mass the stretch of a bond to one of its atoms is too low, by up to about half where that atom is much the lighter. Reactants and products are each at their lowest found, and apart, from runs that aren't among those timed here. Atoms count as bonded within 1.22 times the sum of their covalent radii plus 0.1 Å, and hollows of different stacking aren't told apart.", "search": "The learned potential PET-MAD began 64 scans, and refined the lowest. Another learned potential climbed from 32 copies of the lowest tops. DFT tried 2 of the lowest paths, and a lower one may exist. Moves between sites and conformers are taken to be faster than the step. One calculator jumped between all these structures, which is the likely cause of any warning on its trajectory's energy.", "known_errors": ["Against 15 barriers of small molecules on Ru, Rh, Ir and NiAl, derived from measurements (three are those of functionals that match molecular beams, one of them RPBE), the mean absolute error was 0.41 eV (46% of the mean size) in rev-vdW-DF2, 0.50 (55%) in r²SCAN+rVV10, 0.35 (39%) in optB88-vdW and 0.16 (18%) in RPBE. On average rev-vdW-DF2 put the 7 from the gas 0.56 eV (77%) too low, the 5 splittings on the surface 0.29 eV (31%) too low and the 3 recombinations 0.28 eV (22%) too high. In rev-vdW-DF2, 29 differences between them of over 0.2 eV (0.87 on average) were 58% off, and 86% had the right sign. So rev-vdW-DF2 missed our pass mark (0.2 eV and 25%, with differences under 50% off and 85% right in sign). RPBE met it. Trends between faces are barely tested. No measured case had a halogen, a precursor or a large ligand, or was on Mo or a silicide.", "In all 26 whole reactions that were checked against tabulated enthalpies (of metal halides, carbonyls and RuO₄), all four methods put the way from the gaseous precursor to the film too far uphill, by a mean 1.6 to 1.9 eV a molecule (47% to 57% of the mean size). Their spread doesn't show this error, and how it's shared among the steps is unknown.", "A random 162 steps were searched again on PET-MAD alone, about three times as hard and from another seed. In rev-vdW-DF2 its top was over 0.1 eV lower (about 14% of a typical barrier) in 24, and that much higher in 11. Only 10 of the lower ones were converged saddles that lead to the products, and those were at most 0.5 eV lower.", "As a test of the program alone, VASP made r²SCAN+rVV10 single points on the same structures for 1099 steps of smaller fragments without spin. Its barriers differed from our DFT code's by a mean 0.004 eV (0.6% of their mean size), and by at most 0.03."], "outcome": "On the lowest proposed path DFT couldn't converge this step's saddle, so the barrier is only an estimate, which may be too high or too low. The top is no stationary point: DFT relaxed it with its reacting coordinates held where PET-MAD's path was highest, and with springs on any other bond within the adsorbate that was about to part. ", "reaction_energy_eV": {"rev-vdW-DF2": 0.97, "r²SCAN+rVV10": 0.99, "optB88-vdW": 0.98, "RPBE": 1.2, "range": "0.23 eV, 22% of their mean size (0.02 eV without RPBE)", "signs": "agree"}, "in_rev-vdW-DF2": {"apart": {"Ru(chd)(CO)*": "Ru to 2 Ru and 2 Si; C to 1 Ru", "Ru(CO)*": "Ru to 2 Ru and 2 Si", "chd*": "C to 1 Ru (×4)"}, "at_the_top": {"bonds_to_the_slab_Å": {"Ru1–Si(s)": [2.3, 2.69], "Ru1–Ru(s)": [2.83], "C6–Ru(s)": [2.39]}, "own_bonds_Å": {"Ru1–C2": 2.19, "Ru1–C4": 2.12, "C2–C4": 1.44, "C4–C6": 1.49, "C6–C8": 1.52, "C8–C11": 1.52, "C2–C14": 1.4, "C11–C14": 1.5, "Ru1–C16": 1.86, "C16–O17": 1.17}, "bader_charge_e": -0.37, "bader_charges_e": {"Ru1": 0.12, "C2": -0.1, "C4": -0.11, "C6": -0.14, "C8": 0.05, "C11": 0.03, "C14": -0.07, "C16": 0.84, "O17": -1.12}, "work_function_eV": {"clean": 5.14, "with_it": 4.48}, "d_band_centre_of_the_bonded_atoms_when_clean_eV": -1.33, "largest_move_of_a_slab_atom_Å": 0.39, "wavenumbers_cm-1": "21i 34 61 62 87 105 127 138 179 240 278 356 411 463 490 498 504 531 608 722 747 826 843 876 895 925 930 983 1035 1084 1092 1111 1130 1189 1243 1290 1306 1335 1368 1383 1421 1456 1919 2821 2869 2903 2905 2960 3039 3071 3085"}}, "run_times": ["a search for a fragment's poses with the learned potential PET-MAD (81 atoms): 775 s on 16 vCPUs (AMD EPYC).", "a search for a step's saddles with the learned potential PET-MAD (81 atoms): 3,233 s on 16 vCPUs (AMD EPYC).", "rev-vdW-DF2 search for a saddle and its ends in our DFT code, with the learned potential PET-MAD choosing the steps (81 atoms): 9,742 s on 16 vCPUs (Intel Xeon).", "rev-vdW-DF2 relaxation of a slab in our DFT code (64 atoms): 22 s on 16 vCPUs (AMD EPYC).", "rev-vdW-DF2 single point on a slab in our DFT code, with a search for lower electronic states, 3 runs (64 to 81 atoms): 13 to 391 s each on 16 vCPUs (AMD EPYC, Intel Xeon).", "r²SCAN+rVV10 single point on a slab in our DFT code, with a search for lower electronic states, 2 runs (64 to 81 atoms): 79 to 92 s each on 16 vCPUs (AMD EPYC).", "optB88-vdW single point on a slab in our DFT code, with a search for lower electronic states, 2 runs (64 to 81 atoms): 22 to 92 s each on 16 vCPUs (AMD EPYC).", "RPBE single point on a slab in our DFT code, with a search for lower electronic states, 2 runs (64 to 81 atoms): 19 to 37 s each on 16 vCPUs (AMD EPYC).", "searches for saddles and their ends with a learned potential, and not DFT (81 atoms): 19 s on one shared H100.", "rev-vdW-DF2 force constants of an adsorbate by finite differences in our DFT code, 3 runs (81 atoms): 352 to 785 s each on 16 vCPUs (AMD EPYC, Intel Xeon)."]}